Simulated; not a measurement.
{"formula": "ZrNCl", "space_group": "R-3m", "property": "band gap under pressure", "method": {"name": "r²SCAN+rVV10, from cells of slightly less and more volume with the shape and atoms relaxed, at 0 K", "program": "dft", "known_error": "In our tests of r²SCAN on nine mostly stiff crystals without moments, the gap's dE/d ln V was on average 1.0 eV from the measured one and its dE/dP 7 meV per GPa, though a soft crystal's error per GPa can be many times that."}, "notes": ["Its molecules, chains or layers are only weakly bound to one another, so the modulus, and any slope per GPa, is rough.", "The remaining notes are on the crystal's structure and ground state.", "The gap in r²SCAN+rVV10 is typically 20 to 30% too narrow, by our tests."], "caution": "Some of these results are doubtful; see the notes after them.", "structure": {"cell": {"a": 3.605, "c": 27.67}, "sites": [["Zr", "6c", 0, 0, 0.1193], ["N", "6c", 0, 0, 0.1976], ["Cl", "6c", 0, 0, 0.3876]], "relaxed_in": "r²SCAN+rVV10", "starting_structure": "a measured one from the Crystallography Open Database"}, "values": {"gap_slope_with_pressure_meV_per_GPa": -22.5, "gap_slope_with_log_volume_eV": 0.9, "least_direct_gap_slope_with_log_volume_eV": -0.43, "hydrostatic_bulk_modulus_GPa": 39.9}, "ground_state": {"method": "r²SCAN+rVV10", "program": "dft", "energy_above_hull_meV_per_atom": 0, "band_gap_eV": 2.04, "magnetic_order": "none"}, "notes_on_the_results": {"notes": ["With 2% less and more volume (steps of 0.02 in ln V), and the shape and atoms relaxed, the pressure changes by +0.95 and −0.65 GPa, which is a bulk modulus of 39.9 GPa. Each 1% of volume changes a by 0.09% and c by 0.82%.", "The r²SCAN+rVV10 gap changes by −17 meV when squeezed and by +19 meV when stretched, so dE/d ln V is 0.90 eV and dE/dP is −22.5 meV per GPa.", "The least direct gap changes by +8 meV when squeezed and by −10 meV when stretched, so its dE/d ln V is −0.43 eV and its dE/dP is 10.8 meV per GPa.", "A slope of under 1 eV in the volume is within the method's error, so even its sign is unsure.", "The remaining notes are on the crystal's structure and ground state.", "Learned potentials relaxed some other structures of this formula and put them higher, and DFT didn't calculate them, so one may still be lower."]}, "run_times": {"this_property": ["r²SCAN+rVV10 relaxation in a fixed cell, 5 runs (6 atoms, 432 k-points): from 5 s (1 step) to 11 s (6 steps) on 16 vCPUs (AMD EPYC), summing to 38 s.", "r²SCAN+rVV10 single point with band energies, 3 runs (6 atoms, 100 k-points): from 6 s (bands at 41 k-points) to 8 s (bands at 37 k-points) on 4 vCPUs (AMD EPYC), summing to 21 s.", "Together these used 12 vCPU-minutes."]}}